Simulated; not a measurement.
{"film": "amorphous Ga–Zn oxide (Ga:Zn = 1:2)", "defect": "two H in an oxygen vacancy", "method": "Plane-wave PAW DFT in VASP 6.6.1, with the potentials In_d, Ga_d_GW, Zn, O and H, at 450 eV, in a periodic amorphous cell of about 72 metal atoms, made self-consistent at the one k-point (¼, ¼, ¼). Each run begins with a rough one in PBEsol, which in a charged cell gives a BRMIX warning, as it starts from neutral atoms. Every run is a single point at a structure that r²SCAN relaxed in our DFT code, in a cell that a learned potential had quenched. A defect's structure is a minimum from a search about one site. It needn't be the lowest there, nor its charge the stable one. The cell has one defect for about 100 O, and a uniform background cancels any charge. Its O are matched to the perfect film's by the least movement, which also names any vacant site, and a distance from the defect is from the nearest of that site and its H. r²SCAN and LAK are meta-GGAs, and HSE06 is a screened hybrid. A shift is a core electron's binding energy, as XPS sees it, less its element's mean in the perfect cell. An initial-state shift has no hole, and is that of the depth of r²SCAN's 1s level, for the metals too. A shift with the hole comes from the cost in total energy of taking an electron from one atom's O 1s, In 3d, Ga 2p or Zn 2p shell and out of the cell, while the valence electrons relax, without spin, and the atoms and the other core electrons are held. That cost less the 1s level's depth is set against its mean over eight O, or two atoms of that metal, drawn at random from the perfect cell, and the difference is added to the initial-state shift. A defect's cell is aligned with the perfect one on the levels of the half of the atoms that lie furthest from the defect. The atoms described are any hydroxyl's O, the nearest metal to any H on metal and, where electrons are trapped, the nearby metal or pair of metals whose spheres gain most s electrons in r²SCAN. Beside an H, those must also match the metals that hold the electrons in our DFT code. If that leaves no O or no metal, the most changed one is added, which is that within 4 Å whose 1s level the defect moves most, up or down. In, Ga and Zn count as bonded to O within 2.65, 2.35 and 2.5 Å, and to H within 2.45, 2.2 and 2.25, and H to O within 1.3.", "film's_making": "The film is modelled by 7 cubic, periodic and stoichiometric cells of 156 atoms, with no surface and no hydrogen of their own. A learned potential cooled each from a melt, at 30 K/ps from 1,900 to 700 K, at no pressure. Most compositions were cooled more slowly, but those like this one then tend to crystallise. 1 more of this film's cells was dropped for beginning to crystallise. r²SCAN relaxed the cells to zero pressure, though a cube keeps a shear stress of about 1 GPa, and aged them: it put a vacancy (neutral, and +2) or a proton at each O, or a hydride beside each metal atom, relaxed, undid that and relaxed again, and kept any form that was over 0.04 eV lower with no O–O or metal–metal bond. A wider search can still find lower ones. A sputtered or ALD film isn't made so, and its structure may differ.", "known_errors": "An initial-state shift can have the wrong sign beside a defect: in our first 450 or so defects, r²SCAN's hole added 0.4 to 1.0 eV at a hydroxyl, and took 0.3 to 1.0 eV from a metal with trapped electrons, 0.2 ± 0.1 from a hydride's metal and 0.1 ± 0.2 from an O beside a vacancy. Beside a charged defect that was alone, with no free carriers, the shifts would be roughly 0.2 eV higher for each positive charge and lower for each negative one, which can be 100% of them, and that isn't added. The few drawn atoms leave the zero of the shifts with a hole unsure by about 0.04 eV, or 8% of a shift of 0.5 eV. In five defects' cells, a cutoff of 600 eV or four k-points moved r²SCAN's shifts by at most 0.01 eV, or 2% of their mean size. Between gases, such shifts were within about 5% of those of PySCF with all electrons, though each metal had only two or three gases. No larger cell was tried, and no second code has repeated a film.", "lab_check": "Against hydroxyls' measured O 1s shifts in eight crystalline hydroxides and oxyhydroxides, r²SCAN's were 14% (0.16 eV) off on average, mostly too small, which passes our bar of 25%. LAK's and HSE06's were 12% off. In amorphous InGaZnO₄, ZnGa₂O₄ and ZnAl₂O₄, seven separations of O 1s from a metal's line, less the same in that metal's own oxide, were 92% (0.23 eV) off in r²SCAN, which misses that bar, though the sources themselves scatter by 0.1 to 0.3 eV. The shifts of metal–metal bonds in GaSe and InSe had the right sign and were 33% too small, but are too few for a test. No shift at a vacancy or a hydride was checked.", "series": "XPS shifts: pairs of H in oxygen vacancies in amorphous Ga–Zn oxide (Ga:Zn = 1:2)", "cell": {"name": "cell 6, site 126", "atoms_with_no_defect": "Ga24 Zn48 O84", "side_Å": 12.54, "film's_density_g/cm³": 5.14}, "charge": "+2", "hydrogen_is": "one H on metal and a hydroxyl", "metals_about_the_vacant_site_in_the_perfect_film": "GaZn3", "atoms_within_4_Å_of_the_defect_or_described_below,_by_their_numbers_in_this_cell,_xyz_in_Å": "the vacant site: 0.00 -0.17 0.20; H 155: 0.00 0.00 0.00; H 156: -1.42 -1.12 -0.52; O 120: -2.22 -1.07 -1.07; Ga 13: 1.42 0.38 -0.58; Zn 63: -0.61 0.85 2.13; Zn 62: -2.42 1.16 -0.91; Zn 30: -1.81 -1.78 -2.92; O 101: 2.41 -1.03 0.24; Ga 2: -3.87 -1.81 -0.18; O 153: -0.77 1.91 -1.65; O 136: -2.20 1.22 1.03; O 116: 0.98 0.00 2.77; Zn 59: 1.26 -2.67 0.23; O 103: 2.15 2.01 -0.11; O 112: 1.73 0.08 -2.39; O 111: 1.02 -2.84 -1.61; O 109: -3.77 -1.52 1.58; Zn 39: 0.04 1.01 -3.12; Zn 27: 2.80 -0.38 2.09; O 89: -1.53 -3.66 -2.92; O 148: -3.91 -3.63 -0.56; O 137: -4.91 -0.72 -1.18; O 80: -0.79 -0.48 -4.03; O 105: -0.31 2.87 2.29; Zn 38: 1.39 3.17 1.29; Zn 25: -3.46 0.27 2.26; O 132: 0.84 -3.40 1.86; Zn 31: -2.46 -4.65 -1.47; O 149: -2.99 1.09 -3.30; Zn 57: 0.96 -1.87 3.59; Ga 6: 0.14 -4.28 -2.25; O 118: -1.94 0.30 3.60; Zn 68: -0.92 -3.95 2.18; Zn 40: -4.44 -0.07 -2.89; Zn 71: 2.22 -1.81 -2.77", "atoms": [{"line": "O 1s of atom 120", "is": "a hydroxyl's O", "neighbours_(and_how_many_O_each_metal_has)": "Ga at 2.02 Å (4 O), Zn at 2.03 Å (4 O), Zn at 2.24 Å (5 O); H at 0.970 Å", "from_the_defect_Å": 0.97, "in_the_perfect_film": "Ga at 1.85 Å (4 O), Zn at 1.90 Å (4 O), Zn at 1.92 Å (4 O)", "moved_from_there_Å": 0.23, "initial-state_shift_in_r²SCAN_eV": 1.57, "of_which_the_change_from_the_perfect_film_eV": 1.99, "shift_with_the_hole_eV": {"r²SCAN": 2.15, "LAK": 2.28, "HSE06": 2.2}}, {"line": "Ga 2p of atom 13", "is": "the nearest metal to an H on metal", "neighbours": "O at 1.85, 1.87 and 1.91 Å; H at 1.58 Å; nearest metal Zn at 2.96 Å", "from_the_defect_Å": 1.58, "in_the_perfect_film": "O at 1.84, 1.85, 1.87 and 1.90 Å; nearest metal Zn at 2.79 Å", "moved_from_there_Å": 0.18, "initial-state_shift_in_r²SCAN_eV": 0.15, "of_which_the_change_from_the_perfect_film_eV": 0.21, "shift_with_the_hole_eV": {"r²SCAN": -0.02, "LAK": -0.01, "HSE06": -0.04}}], "other_atoms_within_4_Å": {"columns": "the atom (and its neighbours), its distance from the defect in Å, its initial-state shift in r²SCAN, and the change in that from the perfect film, in eV", "rows": ["Zn 63 (4 O, was 5 O) 2.26 -0.04 0.48", "Zn 62 (5 O, was 4 O) 2.52 0.01 0.57", "Zn 30 (4 O) 2.52 0.59 0.49", "O 101 (GaZn3) 2.56 0.28 0.49", "Ga 2 (4 O) 2.57 0.03 0.57", "O 153 (GaZn2) 2.64 -0.10 0.01", "O 136 (Zn4) 2.71 -0.42 0.28", "O 116 (Zn4) 2.75 -0.18 0.26", "Zn 59 (3 O, was 4 O) 2.80 0.85 0.87", "O 103 (GaZn2) 2.94 0.21 -0.08", "O 112 (GaZn3) 2.95 0.22 -0.03", "O 111 (GaZn2) 3.17 0.24 0.32", "O 109 (GaZn2) 3.19 -0.49 0.13", "Zn 39 (4 O) 3.28 0.06 -0.03", "Zn 27 (4 O) 3.38 -0.03 0.08", "O 89 (GaZn3) 3.50 0.38 0.12", "O 148 (GaZn3) 3.54 0.43 0.13", "O 137 (GaZn2) 3.57 -0.15 0.31", "O 80 (Ga2Zn2) 3.61 0.59 0.04", "O 105 (Zn4) 3.69 0.04 0.03", "Zn 38 (4 O) 3.70 -0.13 -0.03", "Zn 25 (5 O) 3.72 -0.48 0.00", "O 132 (Zn4) 3.73 0.15 0.24", "Zn 31 (4 O) 3.80 0.27 -0.06", "O 149 (GaZn3, was GaZn2) 3.88 -0.21 0.35", "Zn 57 (5 O) 3.91 -0.05 -0.03", "Ga 6 (4 O) 3.93 0.16 0.07", "O 118 (GaZn3) 3.94 -0.02 0.02", "Zn 68 (4 O) 3.95 0.48 0.01", "Zn 40 (4 O) 3.98 0.31 0.25", "Zn 71 (4 O) 3.99 -0.07 0.03"]}, "initial-state_shifts_in_r²SCAN_of_the_cell's_82_O_other_than_a_hydroxyl's": {"mean_change_from_the_perfect_film_of_the_16_within_4_Å_eV": 0.16, "greatest_eV": {"here": 0.9, "at_the_same_sites_in_the_perfect_film": 0.89}, "number_over_+0.8_eV": {"here": 2, "at_the_same_sites_in_the_perfect_film": 1}}, "rough_addition_to_the_shifts_beside_the_defect_if_it_were_alone,_with_no_background_or_free_carriers,_as_a_point_charge_in_the_film's_calculated_static_permittivity_eV": 0.51, "mean_seconds_for_one_hole_on_16_vCPUs,_with_the_last_two_starting_from_r²SCAN's_orbitals": {"the start in PBEsol": 200, "r²SCAN": 252, "LAK": 288, "HSE06": 2021}, "run_times": ["r²SCAN ground state, with core levels and field gradients, in VASP, 2 runs (156 to 157 atoms): 477 to 522 s each on 16 vCPUs (AMD EPYC).", "single points with a core hole in r²SCAN, then LAK, then HSE06, in VASP, 2 runs (157 atoms): 2,384 to 3,140 s each on 16 vCPUs (AMD EPYC, Intel Xeon).", "LAK ground state, with core levels and field gradients, in VASP (157 atoms): 529 s on 16 vCPUs (AMD EPYC).", "HSE06 ground state, with core levels and field gradients, in VASP (157 atoms): 3,655 s on 16 vCPUs (AMD EPYC)."]}